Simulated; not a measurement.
{"formula": "Hf2Mn3Ni", "space_group": "R-3m", "property": "magnetic ground state among collinear orders", "method": {"name": "r²SCAN", "program": "dft", "known_error": "On metals of V to Ni other than oxides and halides in our tests, it told rightly whether a magnet has a net moment or is an antiferromagnet in 82 of 96, made strong magnets' net moments 14% too large on average, and gave moments to 13 of 22 that have no magnetic order. Its competing phases and elements may have used any of our builds. Put on one zero, their energies agreed within 0.13 meV per atom in nine of ten, but about one magnetic run in fifty ended in another state."}, "notes": ["The moments are spins alone, and a site's is that within a sphere whose radius is about 0.4 of its atom's shortest bond.", "The values with spin–orbit coupling rest on a further run, with no atom moved and the spins started along c. All the others leave it out.", "Moments that are too large can reverse the polarisation's sign, as they do in iron.", "In our tests r²SCAN made most magnetic metals' net moments too large, a few by over half. A weak moment can be several times too large, and even a large one may not be real.", "r²SCAN's large moments on Mn made several metals' volumes over 5% too large in our tests."], "caution": "Some of these results are doubtful; see the notes after them.", "structure": {"cell": {"a": 5.164, "c": 12.052}, "sites": [["Hf", "6c", 0, 0, 0.3746], ["Mn", "9d", 0.5, 0, 0.5], ["Ni", "3a", 0, 0, 0]], "relaxed_in": "r²SCAN", "starting_structure": "a calculated one from the Alexandria database"}, "values": {"magnetic_order": "ferrimagnetic", "kind_of_order_is_decided_in_this_method": true, "net_moment_μB_per_formula_unit": 7.75, "magnetisation_T": 0.97, "site_moments_μB": {"Hf": -0.65, "Mn": 3.13, "Ni": 0.62}, "spin_polarisation_at_fermi_level_percent": -8, "with_spin_orbit": {"sizes_of_spin_moments_μB": {"Hf": 0.65, "Mn": 3.13, "Ni": 0.62}, "net_spin_moment_μB_per_formula_unit": 7.79}, "without_it_on_the_same_k_points": {"sizes_of_spin_moments_μB": {"Hf": 0.65, "Mn": 3.13, "Ni": 0.63}, "net_spin_moment_μB_per_formula_unit": 7.76}, "list_of_orders": [{"order": "parallel spins on Mn with Hf opposed", "energy_meV_per_magnetic_atom": 0}, {"order": "spins opposed in 2/3 of the Mn–Mn pairs at 2.58 Å, 1/3 at 4.29 Å and 2/3 at 4.47 Å", "energy_meV_per_magnetic_atom": 49}, {"order": "spins opposed in 2/3 of the Mn–Mn pairs at 2.58 Å, 2/3 at 4.29 Å and 2/3 at 4.47 Å", "energy_meV_per_magnetic_atom": 54}, {"order": "spins opposed in 2/3 of the Mn–Mn pairs at 2.58 Å, 2/3 at 4.29 Å and 1/3 at 4.47 Å", "energy_meV_per_magnetic_atom": 56}]}, "ground_state": {"method": "r²SCAN", "program": "dft", "energy_above_hull_meV_per_atom": 13}, "notes_on_the_results": {"notes": ["By their coarse meshes of k-points, the list's energies can be several meV off.", "The polarisation is averaged over about 0.1 eV, and is negative since it favours the minority spin.", "This is the lowest state found from 14 collinear starts. The list's distances and energies, per Mn or Ni atom, are from rougher runs with fewer k-points, on the structure relaxed from parallel spins. With the two compared states relaxed and with the full k-points, the best other state whose large spins aren't parallel (spins opposed in 2/3 of the pairs at 2.58 Å, 2/3 at 4.29 Å and 1/3 at 4.47 Å) lies 14.3 meV per Mn or Ni atom higher. The list leaves out further states, from +67 up.", "The best other state, which lay at +56 meV per Mn or Ni atom in the rougher runs, has relaxed into a structure that differs from the ground state's by a strain of up to 2.5% and shifts of up to 0.09 Å. A start with parallel spins that is relaxed from there reaches no clearly lower form."]}}